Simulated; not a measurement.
{"formula": "CaIrF6", "space_group": "C2/m", "property": "refractive index and optical absorption", "method": {"name": "r²SCAN by independent particles, moved to HSE06's gap, without excitons, local fields, phonons or spin–orbit coupling", "program": "dft", "known_error": "We have no test on magnets, and in our tests on 54 other crystals with direct gaps over 1.2 eV, it missed the refractive index measured below the gap by 3% on average."}, "notes": ["Spin–orbit coupling, which is left out, may change the gap and this spectrum.", "The onsets share the error of HSE06's gap. In our one test on a magnet of a 4d or 5d metal HSE06's gap was about 2 eV wider than the measured one, and in 44 magnetic insulators of 3d metals it missed by 0.7 eV on average.", "The remaining notes are on the crystal's structure and ground state.", "The magnetic orders were compared without spin–orbit coupling, which is strong on Ir, and can change which is lowest.", "r²SCAN can choose the wrong magnetic order, or give one to a crystal that really has none."], "caution": "Some of these results are doubtful; see the notes after them.", "structure": {"cell": {"a": 9.845, "b": 5.891, "c": 5.648, "beta": 125.88}, "sites": [["Ca", "2a", 0, 0, 0], ["Ir", "2d", 0, 0.5, 0.5], ["F", "4i", 0.2676, 0, 0.384], ["F", "8j", 0.0586, 0.2692, 0.7855]], "relaxed_in": "r²SCAN", "starting_structure": "a calculated one from the Alexandria database"}, "values": {"refractive_index_at_long_wavelengths": 1.52, "electronic_permittivity": 2.32, "refractive_index_at_589_nm": 1.56, "refractive_index_at_589_nm_by_polarisation": {"at 7° from a": 1.52, "at 32° from b": 1.56, "at 45° from c": 1.6}, "birefringence_at_long_wavelengths": 0.04, "birefringence_at_589_nm": 0.073, "abbe_number": null, "onset_of_direct_absorption_at_1_per_μm_eV": 2.23, "onset_above_band_gap_eV": 0.04, "onset_of_direct_absorption_at_10_per_μm_eV": 3.37, "direct_absorption_at_589_nm_per_μm": 0, "efficiency_of_an_ideal_solar_cell_0.5_μm_thick_by_direct_absorption_percent": 6.6}, "ground_state": {"method": "r²SCAN", "program": "dft", "energy_above_hull_meV_per_atom": 6, "magnetic_order": "antiferromagnetic"}, "notes_on_the_results": {"notes": ["Every transition is moved up by 1.62 eV, which makes the least direct gap 2.19 eV, as in HSE06. That is also its band gap.", "The transition across r²SCAN's least direct gap is forbidden or nearly so: its Kane energy 2|p|²/m is under 0.01 eV. No transition at that point up to 3.0 eV higher has a mean Kane energy of 1 eV.", "Some polarisation reaches 1 per μm at 2.20 eV, and each has done so by 3.34 eV. But they don't all reach it at once until 5.16 eV.", "Up to 9 eV, the mean ε₂, smoothed by 0.1 eV, has peaks of 0.22 at 3.4 eV and 3.0 at 6.3 eV.", "The mean index rises by 0.0365 from 656 to 486 nm, for an Abbe number of 15.4, which doesn't count, since the crystal absorbs at or near those wavelengths.", "Sunlight (AM1.5G) offers 10.8 mA/cm² above the band gap of 2.19 eV, of which a film 500 nm thick on a mirror, with no reflection at its front, absorbs 3.9. With only the radiative loss of a perfect absorber with that gap, a film's efficiency would be 6.6%. That is as uncertain as the absorption near the edge.", "The shift exceeds the gap that it corrects, so the strength of the absorption near the edge is uncertain. Where that absorption is strong, the index is uncertain too, even at long wavelengths. In a magnet one shift for all transitions is crude, and those within an ion's own shell, which colour many such crystals, are missing. If p, d or f levels of Ir form a band edge, spin–orbit coupling mixes them, which can brighten a weak or forbidden transition, though not one that parity forbids, and can shrink the spread between polarisations.", "The remaining notes are on the crystal's structure and ground state.", "The crystal's relaxation moved far from the starting structure.", "The crystal lies 6 meV per atom above another structure of this formula, one built by analogy with a form of CaRhF₆, in space group R-3.", "Without a U, the gap in r²SCAN of a compound with moments on an open d shell can be several times too narrow."]}, "run_times": {"this_property": ["HSE06 single point with band energies (16 atoms, 24 k-points, bands at 5 k-points, spin-polarised): 36 s on 16 vCPUs (AMD EPYC).", "r²SCAN single point with independent-particle optics (16 atoms, 192 k-points, 144 bands, k·p interpolation between the k-points, spin-polarised): 88 s on 16 vCPUs (AMD EPYC).", "r²SCAN single point with independent-particle optics (16 atoms, 192 k-points, 1 k-point for the optics, 42 empty bands, spin-polarised): 76 s on 16 vCPUs (AMD EPYC).", "Together these used 53 vCPU-minutes."]}}